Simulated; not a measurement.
{"formula": "C16H16ClNO3S", "space_group": "P2_1", "property": "orbital make-up of the electronic states", "method": {"name": "r²SCAN+rVV10, with Löwdin's projections of the states", "program": "our DFT code", "known_error": "In our tests on 61 crystals, our DFT code and VASP agreed within 0.05 eV on a centre and 1 point on a share nine times in ten, but another choice of orbitals often changes a share by 10 to 60% of itself, and typically moves a centre by 0.1 eV, or by 0.3 for an early metal's d and 0.7 for a metal's p."}, "notes": ["Our DFT code projects the states on free atoms' orbitals, made orthogonal by Löwdin's method, and our own script averages over energy, so counts and shares are approximate.", "A shell's centre is the mean energy of the middle 80% of its filled states, over all its element's atoms, and its marks are the means around their 10% and 90% points. Its count includes its share of the bonds, so a formally empty shell has one too.", "What a shell has below the lowest energy that is counted, as in the 2s bands of N, O and F, is left out, so its count can be short.", "Energies are from the valence-band top, and states are counted down to −12 eV. A shell may have gaps between its marks, so its centre is a mean and needn't be a level. Weight in a distant band can pull a mark far out, and the centre too.", "The shares of the highest filled and the lowest empty state are means over any states that are degenerate with them. Those within 0.3 eV can differ, since a flatter band nearby can outweigh that state.", "The rest of the states lies in shells that aren't named, such as most elements' outer s, or in no orbital, as between the atoms.", "The remaining notes are on the crystal's structure and ground state.", "In a crystal of molecules, the gap in r²SCAN+rVV10 was typically 35 to 45% narrower than by G₀W₀ in our tests."], "values": {"filled_shells": {"C 2p": {"electrons_per_atom": 2.7, "centre_eV": -5.05, "lower_mark_eV": -9.0, "upper_mark_eV": -1.5}, "H 1s": {"electrons_per_atom": 0.7, "centre_eV": -5.36, "lower_mark_eV": -9.4, "upper_mark_eV": -2.4}, "O 2p": {"electrons_per_atom": 4.4, "centre_eV": -4.01, "lower_mark_eV": -7.6, "upper_mark_eV": -1.0}, "N 2p": {"electrons_per_atom": 3.4, "centre_eV": -3.6, "lower_mark_eV": -8.6, "upper_mark_eV": -0.1}, "S 3p": {"electrons_per_atom": 4.0, "centre_eV": -2.42, "lower_mark_eV": -6.9, "upper_mark_eV": -0.6}, "Cl 3p": {"electrons_per_atom": 5.1, "centre_eV": -3.13, "lower_mark_eV": -6.3, "upper_mark_eV": -1.3}}, "shares_within_0.3_eV_of_the_valence_band_top_percent": {"N 2p": 53, "H 1s": 16, "C 2p": 11, "S 3p": 9, "O 2p": 2, "Cl 3p": 1, "the rest": 7}, "shares_within_0.3_eV_of_the_conduction_band_bottom_percent": {"C 2p": 67, "O 2p": 16, "S 3p": 6, "H 1s": 5, "N 2p": 1, "the rest": 5}, "shares_of_the_highest_filled_state_percent": {"N 2p": 46, "S 3p": 17, "H 1s": 14, "C 2p": 13, "O 2p": 3, "Cl 3p": 2, "the rest": 6}, "shares_of_the_lowest_empty_state_percent": {"C 2p": 67, "O 2p": 15, "S 3p": 5, "H 1s": 5, "N 2p": 1, "the rest": 6}}, "structure": {"cell": {"a": 6.48, "b": 14.997, "c": 8.015, "beta": 103.96}, "sites": [["C", "2a", 0.0696, 0, 0.23], ["C", "2a", 0.0732, 0.6316, 0.0187], ["C", "2a", 0.0811, 0.852, 0.6116], ["C", "2a", 0.0948, 0.0769, 0.968], ["C", "2a", 0.0927, 0.3068, 0.3292], ["C", "2a", 0.1023, 0.5548, 0.7625], ["C", "2a", 0.1178, 0.3288, 0.6818], ["C", "2a", 0.1535, 0.3214, 0.1837], ["C", "2a", 0.1587, 0.9371, 0.3777], ["C", "2a", 0.1636, 0.0114, 0.0918], ["C", "2a", 0.1746, 0.6198, 0.8858], ["C", "2a", 0.2184, 0.2406, 0.4506], ["C", "2a", 0.3016, 0.9938, 0.5175], ["C", "2a", 0.3015, 0.2848, 0.6261], ["C", "2a", 0.3372, 0.2693, 0.1655], ["C", "2a", 0.3447, 0.5249, 0.34], ["H", "2a", 0.0042, 0.2772, 0.7026], ["H", "2a", 0.0798, 0.3684, 0.0842], ["H", "2a", 0.1265, 0.6837, 0.1132], ["H", "2a", 0.1168, 0.184, 0.4644], ["H", "2a", 0.1561, 0.9021, 0.7052], ["H", "2a", 0.1729, 0.0843, 0.8636], ["H", "2a", 0.1784, 0.5447, 0.6574], ["H", "2a", 0.1792, 0.3625, 0.8043], ["H", "2a", 0.2032, 0.802, 0.6016], ["H", "2a", 0.1888, 0.506, 0.356], ["H", "2a", 0.2601, 0.887, 0.337], ["H", "2a", 0.3085, 0.662, 0.8798], ["H", "2a", 0.3761, 0.2357, 0.7223], ["H", "2a", 0.372, 0.5961, 0.3615], ["H", "2a", 0.3637, 0.5075, 0.2126], ["H", "2a", 0.4185, 0.3355, 0.616], ["O", "2a", 0.2379, 0.0495, 0.6025], ["O", "2a", 0.4251, 0.2713, 0.0478], ["O", "2a", 0.5056, 0.9749, 0.5314], ["N", "2a", 0.0084, 0.3947, 0.5561], ["S", "2a", 0.4227, 0.1993, 0.3519], ["Cl", "2a", 0.3716, 0.9426, 0.0681]], "relaxed_in": "r²SCAN+rVV10", "starting_structure": "a measured one from the Crystallography Open Database"}, "ground_state": {"method": "r²SCAN+rVV10", "program": "our DFT code", "energy_above_hull_meV_per_atom": 238, "magnetic_order": "none"}, "notes_on_the_results": {"notes": ["The remaining notes are on the crystal's structure and ground state.", "Its volume ends 5% smaller than in the measured structure from which it began. The calculation leaves out thermal and zero-point expansion."]}, "run_times": {"this_property": ["Our DFT code, r²SCAN+rVV10 single point with density of states (76 atoms, 48 k-points, 252-point k-mesh for the density of states): 10 min on 16 vCPUs (Intel Xeon)."]}}